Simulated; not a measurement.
{"formula": "K2V3O8", "space_group": "P4bm", "property": "lattice thermal conductivity", "of": {"temperature_K": 300}, "method": {"name": "the phonons' Boltzmann equation by relaxation times, with three-phonon and isotope scattering but none by spins, and wave-like tunnelling between branches, on forces from r²SCAN+U", "program": "The DFT code and phono3py 4.13, with our own scripts for the force constants", "known_error": "In our tests near 300 K, some in PBEsol, crystals that were too anharmonic for this method or had imaginary modes came out at 0.3 to 4 times the measured value."}, "notes": ["The crystal is taken as perfectly ordered, and any mixing of its elements on one kind of site, as in a solid solution, would usually lower the conductivity, and greatly if their masses differ widely.", "The forces are those of the ferromagnetic state that was calculated, at 0 K. Heat that the spins carry is left out, and so is their scattering of phonons. That scattering would lower the lattice's part, above all where the spins are disordered. In our test at 300 K, MnF₂, MnO and MnTe, and NiO and Fe₂O₃ with a U, came out at 0.7 to 1.4 times their measured conductivities, but Cr₂O₃ at 3.4 times.", "An element's sites are numbered in the order in which the structure lists them.", "Wavevectors q are in the reciprocal axes of the conventional cell.", "The remaining notes are on the crystal's structure and ground state.", "r²SCAN+U can choose the wrong magnetic order, or give one to a crystal that really has none.", "A U can give moments to a compound with one d electron that really has none, as it does the metal SrVO₃, and VO₂, whose ions really pair."], "caution": "Some of these results are doubtful; see the notes after them.", "structure": {"cell": {"a": 8.872, "c": 5.282}, "sites": [["K", "4c", 0.1691, 0.6691, 0], ["V", "2a", 0, 0, 0.461], ["V", "4c", 0.3659, 0.8659, 0.4685], ["O", "2a", 0, 0, 0.7639], ["O", "2b", 0.5, 0, 0.3465], ["O", "4c", 0.3693, 0.8693, 0.7777], ["O", "8d", 0.0866, 0.1921, 0.3533]], "relaxed_in": "r²SCAN+U (U = 1 eV on V)", "starting_structure": "a calculated one from the Materials Project"}, "values": {"conductivity_W_per_m_K": null}, "ground_state": {"method": "r²SCAN+U", "program": "dft", "energy_above_hull_meV_per_atom": 0, "magnetic_order": "ferromagnetic", "kind_of_order_is_decided_in_this_method": false}, "notes_on_the_results": {"notes": ["The conductivity isn't settled, since the fitted force constants give imaginary phonons, among them one of 27i cm⁻¹ at q = (1/3, 1/3, 1/2) (in the Brillouin zone of P4bm), moving the atoms mostly perpendicular to c, with 54% of its kinetic energy on O (37% on O4), 24% on K and 23% on V (15% on V2), so the crystal may be unstable at 0 K in this method, though the error from the fit or the k-points can be as large in a soft mode.", "With the imaginary modes simply left out, phono3py gives 1.1 W/(m K) at 300 K, as a mean over directions, with principal values from 0.43 to 1.4. That is by relaxation times and tunnelling, and without four-phonon scattering. It may be far off, and counts as no value. In our test in DFT, five real crystals with modes of up to 110i cm⁻¹ came out at 0.3 to 1.9 times their measured conductivities.", "In its harmonic spectrum, by frozen waves, a mode at Γ or on the zone's boundary is too soft, beside the calculation's noise, to be sure of its frequency or that it's real.", "The remaining notes are on the crystal's structure and ground state.", "The magnetic order is undecided, since the lowest states are too close to rank with confidence."]}, "run_times": {"this_property": ["Drawing of randomly displaced supercells: 3 s on 4 vCPUs (AMD EPYC).", "r²SCAN+U single point, 8 runs (spin-polarised): from 4 s (78 atoms, 2×2×2 k-mesh) to 5 s (78 atoms, 6 k-points) on one H100 GPU, summing to 35 s.", "r²SCAN+U single point, 30 runs (spin-polarised): from 34 s (78 atoms, 2×2×2 k-mesh) to 4.0 min (130 atoms, 4 k-points) on 16 vCPUs, summing to 51 min.", "r²SCAN+U single point, 20 runs (spin-polarised): from 77 s (78 atoms, 6 k-points) to 22 min (130 atoms, 4 k-points) on 4 vCPUs, summing to 70 min.", "PBEsol+U single point, 3 runs (26 atoms, spin-polarised): from 21 s (24 k-points) to 48 s (90 k-points) on 4 vCPUs (Intel Xeon), summing to 92 s.", "PBEsol+U search for the lowest filling of the orbitals (26 atoms, 8 k-points, spin-polarised, light settings): 18 s on 4 vCPUs (Intel Xeon 6975P-C).", "PBEsol+U relaxation (26 atoms, 24 k-points, spin-polarised, 6 steps): 94 s on 4 vCPUs (Intel Xeon Platinum 8259CL).", "PBEsol+U single point with band energies (26 atoms, 90 k-points, bands at 27 k-points, spin-polarised): 22 s on 16 vCPUs (AMD EPYC).", "PBEsol+U single point with band energies (26 atoms, 90 k-points, bands at 19 k-points, spin-polarised): 74 s on 4 vCPUs (Intel Xeon 6975P-C).", "PBEsol+U DFPT permittivity and Born charges with their ground state (26 atoms, 45 k-points, 96-point k-mesh for the field's response in a reduced basis, spin-polarised): 9.1 min on 16 vCPUs (Intel Xeon).", "phono3py, harmonic phonons, after a fit of force constants to given forces (26 atoms, 225 q-points): 84 s on 16 vCPUs (AMD EPYC).", "phono3py, phonon Boltzmann transport by relaxation times with three-phonon scattering, after a fit of force constants to given forces (26 atoms, 225 q-points): 2.9 min on 16 vCPUs (AMD EPYC).", "Together these used 22 vCPU-hours and 35 s of an H100."]}}